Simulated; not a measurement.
{"material": "amorphous SiO₂/largely crystalline HfO₂ with an oxide layer of 50% Mg and 50% Sc, at 10.9×10¹⁴ cations/cm²", "family": "thinner and thicker dipole layers between amorphous silica and largely crystalline hafnia", "design": {"dopant": "Sc", "codopant": "Mg", "share": 50, "cations": 12}, "added_cations_1e14_per_cm2": {"Mg": 5.44, "Sc": 5.44}, "method": "Learned potentials made this structure. NEP89 quenched the two films, and PET-MAD relaxed them, and then, with every mass set to 25 u, melted the middle of the stack at 5000 K, held it at 3200 K for 4.5 ps, cooled it to 1400 K in 9 ps and then to 100 K, and relaxed it. r²SCAN at 500 eV (PAW, Γ point, dipole correction) then relaxed it for up to 12 steps, towards 0.12 eV/Å. Atoms tagged 0 stayed where the potentials put them, and those tagged 2 moved as one body. The undoped stacks' and crystalline oxides' values were calculated beforehand in the DFT code, with the same PAW files. A threshold shift is the vacuum step of a blank, which is the same stack with a layer of HfO₂, less this stack's. The blank's layer has as many cations as this one. What HSE06 adds to the blank is taken from a blank with eight. No cell was tested for whether bonds still join the silica to the hafnia.", "check_against_measurements": "At this dose the method failed its check. With La, Al and Y, mean shifts from the blank were 0.37 V off, where predicting no shift gives 0.29, though the three came out in the measured order. From the stack with no layer, which wasn't the check's zero, they were 0.20 V off. The measured values were interpolated or scaled from other doses, and the other elements and quantities are unchecked at this one. Measured with Mg alone, in other stacks: −0.2 V (Ritzenthaler et al., ICICDT 2015) and −0.5 V (Sato et al., VLSI Symposium 2008), both at unknown doses. Measured with Sc alone, in other stacks: −0.05 V for a whole film of its oxide, with fixed charge taken out (Adachi et al., ECS Transactions 11(4), 157, 2007).", "limits": "There is no silicon channel, gate metal or fixed charge, and the layer was put at the interface by hand. The potentials have no explicit long-range electrostatics. PET-MAD's energies favour large dipoles more than r²SCAN's do, so it probably exaggerates differences between layers. The slab's free faces can set its gap. The melt's height is fixed by an assumed volume for each oxide, which the added thickness mostly repeats.", "note": "This is one small glass. Its step scatters from glass to glass by 0.6 to 1.2 V, depending on the layer, so only the mean of many is a prediction. A state's shares are as the DFT code divides it among the atoms, and another division would give other shares.", "zero_of_the_shifts": "The blank only adds HfO₂ to HfO₂, which should shift nothing, yet its vacuum step lies 0.41 ± 0.05 V from that of the stack with no layer, for an unknown cause. So the zero of these shifts is unsure by about that much, and those from the blank were mostly more negative than the measured ones.", "threshold_shift_of_all_cells_V": {"mean": -0.558, "standard_error": 0.078, "cells": 127, "mean_from_the_stack_with_no_layer": -0.146}, "r2SCAN": {"vacuum_step_hafnia_less_silica_eV": -0.132, "slab_gap_eV": 4.229, "highest_filled_state_shares": {"O": 0.95, "Si": 0.0, "Hf": 0.05, "Sc": 0.0, "Mg": 0.0}, "lowest_empty_state_shares": {"O": 0.65, "Si": 0.23, "Hf": 0.03, "Sc": 0.04, "Mg": 0.05}, "threshold_shift_V": -1.806, "largest_force_left_eV_per_angstrom": 0.314, "dopants": {"Mg": {"effective_coordination_number": 4.27, "oxygen_bond_angstrom": 2.022, "share_of_its_oxygens_on_Si": 0.52, "share_of_its_oxygens_on_Hf": 0.48}, "Sc": {"effective_coordination_number": 4.66, "oxygen_bond_angstrom": 2.068, "share_of_its_oxygens_on_Si": 0.5, "share_of_its_oxygens_on_Hf": 0.46}}, "Si_O_Si_bridges": 40, "oxygens_on_one_Si": 15, "O_O_bonds": 0}, "structure_from_the_learned_potentials": {"cell_angstrom": [10.5, 10.5, 29.0], "elements": "O O Si O O O O Si O O O Si O O O Si O Si Si O O O O O O O Si O Si Si O O O Si O O Si O Si O Si O O O O Si O O Si O Si O O O O Si O O Si O O Si Si O O Si Si O Si Si O O O Hf O Hf O Hf Hf Hf Hf Hf O O O O O Hf O O O O O O O Hf O Hf O Hf O Hf O O Hf O Hf O Hf O O O Hf O O O O Hf O O O O O Hf O Hf Hf O O O Hf O Hf O O O O Hf O Hf O O O O Sc O Sc O O O O Mg O Mg Mg O O Sc Sc Mg O Sc Mg O Mg Sc O O O O O", "tags": "011101100111100111110100110110010101000001100110000011000111101100001101111222121222221211121211222122211122121111222122121211211211111122222121111111111111111111111111111", "positions_angstrom": [[8.967, 6.445, 8.17], [9.875, 1.46, 13.161], [2.608, 3.169, 11.619], [4.99, 6.912, 9.596], [9.405, 0.626, 8.056], [0.308, 4.552, 12.701], [9.203, 4.82, 10.322], [9.169, 3.607, 6.301], [5.308, 5.463, 5.342], [7.034, 10.14, 14.603], [5.93, 8.511, 11.384], [6.142, 7.052, 10.727], [3.363, 9.495, 12.164], [7.286, 8.563, 7.934], [1.901, 3.538, 7.583], [0.318, 1.056, 11.929], [7.606, 10.385, 10.092], [2.066, 4.38, 8.943], [9.144, 0.029, 9.531], [2.663, 9.575, 9.695], [4.008, 9.13, 7.423], [3.676, 4.689, 9.124], [6.119, 5.39, 7.775], [0.86, 5.498, 8.843], [3.923, 2.282, 11.107], [8.268, 9.185, 12.389], [3.455, 10.267, 8.418], [0.987, 1.001, 16.418], [2.152, 9.094, 11.185], [6.698, 5.622, 6.223], [3.082, 10.198, 5.261], [9.962, 1.038, 10.51], [2.336, 0.606, 7.594], [7.067, 9.698, 11.491], [7.866, 4.524, 5.876], [1.647, 1.969, 12.164], [9.377, 0.523, 6.429], [7.292, 7.122, 5.867], [1.704, 3.716, 5.98], [3.676, 7.601, 5.127], [1.979, 0.696, 6.0], [3.76, 7.303, 13.562], [6.055, 5.699, 11.622], [3.804, 6.419, 7.307], [4.608, 0.813, 8.941], [5.894, 0.431, 13.759], [6.139, 0.399, 12.12], [8.884, 2.026, 5.977], [8.414, 7.812, 8.844], [9.402, 3.874, 7.886], [4.685, 5.792, 8.498], [0.396, 0.261, 5.852], [1.762, 3.554, 10.272], [3.091, 4.441, 12.484], [2.661, 4.949, 5.417], [9.754, 5.168, 8.791], [0.123, 4.007, 5.619], [0.852, 9.992, 11.778], [0.9, 8.236, 15.01], [1.552, 7.637, 11.536], [7.616, 7.173, 10.088], [7.172, 8.71, 6.3], [9.478, 5.169, 11.979], [6.331, 2.691, 10.028], [8.358, 9.813, 5.931], [4.127, 9.036, 5.806], [3.829, 6.07, 5.724], [2.122, 2.226, 5.424], [3.551, 8.899, 13.658], [5.052, 1.828, 10.122], [5.762, 9.239, 5.634], [9.536, 8.894, 9.396], [9.38, 3.942, 18.103], [7.576, 2.781, 17.864], [5.692, 3.753, 18.071], [3.997, 9.408, 22.338], [0.496, 5.527, 23.818], [2.244, 1.572, 23.441], [4.044, 8.219, 18.588], [7.493, 4.164, 22.348], [5.67, 5.37, 19.452], [2.246, 6.824, 23.446], [9.235, 5.575, 21.866], [7.497, 7.972, 23.873], [9.233, 0.324, 21.855], [0.495, 7.97, 23.869], [3.993, 1.49, 19.492], [0.495, 4.161, 22.343], [9.293, 9.499, 18.225], [4.011, 9.566, 20.238], [6.468, 1.395, 16.945], [5.748, 8.294, 22.057], [4.147, 9.015, 16.743], [2.244, 5.574, 21.863], [5.797, 7.401, 19.493], [0.5, 8.184, 18.636], [7.493, 2.719, 23.87], [7.495, 9.41, 22.338], [9.242, 3.048, 22.054], [9.286, 5.307, 19.608], [9.244, 8.294, 22.054], [0.494, 9.409, 22.34], [7.49, 0.277, 23.812], [0.516, 4.574, 20.278], [7.495, 8.155, 18.548], [0.459, 9.61, 20.234], [9.241, 1.574, 23.44], [5.743, 3.048, 22.057], [2.261, 0.447, 19.814], [5.746, 5.576, 21.864], [0.154, 3.686, 15.674], [2.207, 9.756, 18.236], [0.474, 2.636, 17.506], [0.556, 8.491, 16.573], [3.996, 0.274, 23.811], [2.247, 3.045, 22.051], [0.495, 2.718, 23.864], [9.239, 0.447, 19.641], [5.742, 0.325, 21.853], [3.996, 7.969, 23.868], [7.493, 4.495, 20.166], [2.245, 8.295, 22.054], [9.216, 7.299, 19.406], [5.747, 6.823, 23.451], [3.973, 6.134, 18.325], [7.068, 5.669, 15.993], [5.743, 1.57, 23.441], [0.555, 6.132, 18.096], [3.954, 4.381, 20.18], [0.487, 0.277, 23.811], [5.77, 0.464, 19.775], [7.598, 9.614, 20.228], [2.263, 5.405, 19.452], [7.421, 8.346, 16.513], [2.211, 7.474, 19.475], [0.619, 1.57, 19.381], [7.492, 5.528, 23.828], [9.244, 6.825, 23.45], [3.992, 2.717, 23.87], [3.995, 4.161, 22.345], [2.242, 0.322, 21.858], [2.054, 3.781, 18.125], [3.995, 5.527, 23.82], [7.246, 6.033, 17.989], [5.419, 2.811, 15.821], [5.918, 9.611, 18.37], [9.696, 3.252, 13.951], [8.343, 4.148, 12.626], [7.551, 3.715, 15.977], [5.265, 4.814, 15.21], [6.598, 6.842, 14.29], [10.094, 8.424, 12.198], [9.359, 6.695, 12.279], [1.836, 6.012, 12.855], [6.042, 9.902, 16.422], [10.086, 8.793, 14.254], [1.223, 6.671, 14.726], [0.119, 5.627, 16.177], [8.017, 8.253, 14.465], [9.894, 10.368, 16.562], [7.463, 1.632, 19.646], [5.079, 5.8, 13.533], [7.147, 4.08, 11.077], [4.586, 10.006, 14.269], [3.857, 3.009, 18.294], [2.847, 0.104, 16.39], [8.922, 6.245, 15.487], [5.634, 1.953, 14.09], [3.764, 1.847, 16.58], [9.186, 1.442, 17.645], [2.208, 9.188, 14.608]]}, "structure_after_r2SCAN": {"cell_angstrom": [10.5, 10.5, 29.0], "elements": "O O Si O O O O Si O O O Si O O O Si O Si Si O O O O O O O Si O Si Si O O O Si O O Si O Si O Si O O O O Si O O Si O Si O O O O Si O O Si O O Si Si O O Si Si O Si Si O O O Hf O Hf O Hf Hf Hf Hf Hf O O O O O Hf O O O O O O O Hf O Hf O Hf O Hf O O Hf O Hf O Hf O O O Hf O O O O Hf O O O O O Hf O Hf Hf O O O Hf O Hf O O O O Hf O Hf O O O O Sc O Sc O O O O Mg O Mg Mg O O Sc Sc Mg O Sc Mg O Mg Sc O O O O O", "tags": "011101100111100111110100110110010101000001100110000011000111101100001101111222121222221211121211222122211122121111222122121211211211111122222121111111111111111111111111111", "positions_angstrom": [[8.967, 6.445, 8.17], [9.818, 1.376, 13.167], [2.636, 3.035, 11.573], [4.989, 6.948, 9.566], [9.405, 0.626, 8.056], [0.204, 4.623, 12.581], [9.149, 4.88, 10.303], [9.169, 3.607, 6.301], [5.308, 5.463, 5.342], [6.789, 9.961, 14.0], [5.979, 8.471, 11.411], [6.137, 7.031, 10.695], [3.403, 9.285, 11.85], [7.286, 8.563, 7.934], [1.901, 3.538, 7.583], [0.28, 1.003, 11.938], [7.549, 10.379, 9.882], [2.066, 4.361, 8.95], [9.139, 0.024, 9.509], [2.535, 9.503, 9.54], [4.008, 9.13, 7.423], [3.656, 4.731, 9.142], [6.119, 5.39, 7.775], [0.86, 5.498, 8.843], [3.916, 2.088, 11.172], [8.357, 9.341, 12.094], [3.455, 10.267, 8.418], [1.34, 0.807, 16.046], [2.074, 9.012, 11.014], [6.698, 5.622, 6.223], [3.082, 10.198, 5.261], [9.903, 1.018, 10.524], [2.336, 0.606, 7.594], [7.052, 9.698, 11.278], [7.866, 4.524, 5.876], [1.585, 1.936, 12.16], [9.377, 0.523, 6.429], [7.292, 7.122, 5.867], [1.704, 3.716, 5.98], [3.676, 7.601, 5.127], [1.979, 0.696, 6.0], [4.013, 7.325, 13.417], [6.05, 5.662, 11.539], [3.804, 6.419, 7.307], [4.608, 0.813, 8.941], [5.722, 0.472, 13.353], [5.863, 0.413, 11.616], [8.884, 2.026, 5.977], [8.414, 7.812, 8.844], [9.402, 3.874, 7.886], [4.685, 5.792, 8.498], [0.396, 0.261, 5.852], [1.792, 3.453, 10.225], [3.095, 4.35, 12.39], [2.661, 4.949, 5.417], [9.754, 5.168, 8.791], [0.123, 4.007, 5.619], [0.867, 9.959, 11.689], [1.015, 8.083, 14.692], [1.434, 7.56, 11.354], [7.605, 7.192, 10.07], [7.172, 8.71, 6.3], [9.343, 5.223, 11.975], [6.295, 2.609, 10.06], [8.358, 9.813, 5.931], [4.127, 9.036, 5.806], [3.829, 6.07, 5.724], [2.122, 2.226, 5.424], [3.606, 8.862, 13.389], [5.161, 1.563, 10.328], [5.762, 9.239, 5.634], [9.545, 8.88, 9.412], [9.81, 3.925, 17.629], [8.046, 2.692, 17.533], [6.19, 3.732, 17.546], [4.491, 9.306, 21.905], [0.989, 5.424, 23.385], [2.738, 1.469, 23.008], [4.487, 8.139, 18.12], [7.986, 4.061, 21.915], [6.141, 5.363, 19.02], [2.739, 6.721, 23.013], [9.729, 5.472, 21.434], [7.991, 7.869, 23.44], [9.726, 0.221, 21.422], [0.988, 7.867, 23.436], [4.476, 1.406, 19.11], [0.988, 4.058, 21.91], [9.766, 9.45, 17.928], [4.481, 9.467, 19.799], [6.907, 1.304, 16.597], [6.241, 8.191, 21.624], [4.587, 8.916, 16.243], [2.738, 5.471, 21.43], [6.252, 7.357, 19.108], [0.936, 8.094, 18.268], [7.986, 2.616, 23.438], [7.988, 9.307, 21.905], [9.735, 2.945, 21.622], [9.809, 5.227, 19.21], [9.738, 8.191, 21.621], [0.987, 9.306, 21.907], [7.983, 0.174, 23.38], [1.009, 4.43, 19.856], [7.957, 8.159, 18.105], [0.965, 9.517, 19.828], [9.734, 1.471, 23.008], [6.237, 2.945, 21.624], [2.754, 0.329, 19.383], [6.24, 5.473, 21.432], [0.516, 3.532, 15.311], [2.684, 9.613, 17.807], [0.936, 2.484, 17.056], [0.768, 8.334, 16.256], [4.49, 0.172, 23.378], [2.74, 2.942, 21.619], [0.989, 2.615, 23.431], [9.737, 0.399, 19.27], [6.236, 0.222, 21.42], [4.489, 7.866, 23.436], [7.97, 4.411, 19.652], [2.739, 8.192, 21.621], [9.613, 7.203, 18.976], [6.24, 6.72, 23.018], [4.454, 6.065, 17.884], [7.369, 5.406, 15.628], [6.236, 1.467, 23.008], [0.975, 6.03, 17.783], [4.45, 4.285, 19.712], [0.98, 0.174, 23.378], [6.228, 0.351, 19.356], [8.032, 9.531, 19.796], [2.727, 5.314, 19.022], [8.091, 8.7, 16.056], [2.679, 7.368, 19.048], [1.103, 1.46, 18.965], [7.985, 5.425, 23.396], [9.737, 6.722, 23.017], [4.485, 2.614, 23.438], [4.489, 4.058, 21.912], [2.736, 0.219, 21.425], [2.497, 3.698, 17.68], [4.488, 5.424, 23.387], [7.57, 6.12, 17.466], [5.772, 2.648, 15.513], [6.321, 9.509, 17.925], [9.555, 3.207, 13.946], [8.238, 4.166, 12.584], [8.036, 3.458, 15.459], [5.538, 4.597, 14.961], [6.742, 6.743, 14.207], [10.085, 8.356, 11.909], [9.088, 6.755, 12.302], [1.786, 5.835, 12.606], [6.44, 9.903, 16.02], [10.209, 8.681, 13.96], [1.398, 6.543, 14.428], [0.387, 5.425, 15.904], [8.156, 8.17, 14.062], [10.118, 10.192, 16.136], [7.917, 1.552, 19.255], [5.164, 5.728, 13.442], [7.088, 3.991, 11.04], [4.319, 10.287, 13.884], [4.313, 2.959, 17.957], [3.21, -0.012, 15.944], [9.202, 5.988, 15.134], [5.812, 2.009, 13.645], [4.159, 1.706, 16.266], [9.617, 1.381, 17.257], [2.272, 9.076, 14.313]]}, "run_times": ["melt and quench of 2 cells with the learned potential PET-MAD, 64 runs (171 atoms): 2,186 to 6,576 s each on 4 vCPUs (AMD EPYC, Intel Xeon).", "r²SCAN relaxation, 127 runs (171 atoms): 106 to 808 s each on 16 vCPUs (AMD EPYC, Intel Xeon).", "HSE06 single point, 4 runs (171 atoms): 643 to 748 s each on 16 vCPUs (AMD EPYC)."]}